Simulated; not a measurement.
{"formula": "KNa2MnS4", "space_group": "I-42m", "property": "band gap", "method": {"name": "HSE06, without phonons or spin–orbit coupling", "program": "dft", "known_error": "In our tests on 44 magnetic insulators of 3d metals, HSE06 missed the measured gap, mostly an edge of absorption, by 0.7 eV on average, and was usually too wide."}, "notes": ["Whether the gap is direct is judged in the zone of the magnetic cell, which is twice as large as the crystal's primitive cell and folds its bands.", "The remaining notes are on the crystal's structure and ground state.", "r²SCAN+rVV10 can choose the wrong magnetic order, or give one to a crystal that really has none."], "values": {"band_gap_eV": 1.79, "gap_type": "indirect", "least_direct_gap_eV": 1.84}, "structure": {"cell": {"a": 7.037, "c": 7.976}, "sites": [["K", "2a", 0, 0, 0], ["Na", "4d", 0, 0.5, 0.25], ["Mn", "2b", 0, 0, 0.5], ["S", "8i", 0.1759, 0.1759, 0.3527]], "relaxed_in": "r²SCAN+rVV10", "starting_structure": "a calculated one from the Alexandria database"}, "ground_state": {"method": "r²SCAN+rVV10", "program": "dft", "energy_above_hull_meV_per_atom": 127, "band_gap_eV": 1.18, "magnetic_order": "antiferromagnetic"}, "run_times": {"this_property": ["HSE06 single point with band energies (16 atoms, 3×3×3 k-mesh, bands at 6 k-points, spin-polarised): 72 s on 16 vCPUs (Intel Xeon)."]}}